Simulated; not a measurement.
{"formula": "Ce3Ir4Sn13", "space_group": "Pm-3n", "property": "a calculation that gave no result", "of": {"calculation": "relaxation and ground state"}, "method": {"name": "r²SCAN", "program": "dft"}, "structure": {"cell": {"a": 9.811}, "sites": [["Ce", "6c", 0.25, 0, 0.5], ["Ir", "8e", 0.25, 0.25, 0.25], ["Sn", "2a", 0, 0, 0], ["Sn", "24k", 0, 0.1529, 0.3072]], "relaxed_in": null, "starting_structure": "a calculated one from the Materials Project"}, "notes_on_the_results": {"notes": ["It was stopped before it finished."]}, "run_times": {"relaxation_and_ground_state": ["The learned potential PET-MAD, first guess at the structure, which DFT may not use (40 atoms): 12 s on 4 vCPUs (AMD EPYC).", "r²SCAN single point, 10 runs (spin-polarised): from 74 s (40 atoms, 3×3×3 k-mesh) to 24 min (80 atoms, 32 k-points, light settings) on 16 vCPUs, summing to 78 min.", "r²SCAN single point, 8 runs (40 atoms, spin-polarised): from 16 min (54 k-points, light settings) to 2.0 h (5×5×5 k-mesh) on 32 vCPUs (Intel Xeon), summing to 7.7 h.", "r²SCAN relaxation, 5 runs (40 atoms, spin-polarised): from 3.6 min (54 k-points, 2 steps) to 92 min (54 k-points, 15 steps) on 16 vCPUs (Intel Xeon), summing to 3.2 h.", "r²SCAN relaxation, 2 runs (40 atoms, spin-polarised): 1.8 h (5×5×5 k-mesh, 4 steps) and 4.3 h (54 k-points, 15 steps) on 32 vCPUs (Intel Xeon).", "r²SCAN single point (40 atoms, 54 k-points, light settings): 11 s on 16 vCPUs (AMD EPYC).", "r²SCAN single point, with its SCF unconverged, 4 runs (40 atoms, spin-polarised): from 15 min (54 k-points, light settings) to 2.1 h (5×5×5 k-mesh) on 16 vCPUs, summing to 3.5 h.", "r²SCAN relaxation, with its SCF unconverged, 2 runs (40 atoms, spin-polarised): 69 min (54 k-points) and 74 min (5×5×5 k-mesh) on 16 vCPUs (Intel Xeon).", "r²SCAN relaxation, unfinished (40 atoms, 54 k-points, spin-polarised): 5.0 h on 32 vCPUs (Intel Xeon).", "r²SCAN single point with band energies, with its SCF unconverged (40 atoms, 5×5×5 k-mesh, bands at 84 k-points, spin-polarised): 86 min on 16 vCPUs (Intel Xeon).", "r²SCAN single point with band energies (40 atoms, 5×5×5 k-mesh, bands at 84 k-points, spin-polarised): 36 min on 32 vCPUs (Intel Xeon).", "Together these used 810 vCPU-hours."]}}